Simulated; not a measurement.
{"formula": "Hf3TiIn4", "space_group": "Pmna", "property": "magnetic ground state among collinear orders", "method": {"name": "r²SCAN", "program": "dft", "known_error": "On metals with no moment on V to Ni or in an f shell in our tests, it told rightly whether a magnet has a net moment or is an antiferromagnet in 4 of 7, gave moments to 7 of 18 that have no magnetic order, and made weak magnets' moments several times too large. Its competing phases and elements may have used any of our builds. Put on one zero, their energies agreed within 0.13 meV per atom in nine of ten, but about one magnetic run in fifty ended in another state."}, "notes": ["The moments are spins alone, and a site's is that within a sphere whose radius is about 0.4 of its atom's shortest bond.", "A label such as Hf2 counts that element's sites, in the structure's order.", "The values with spin–orbit coupling rest on a further run, with no atom moved and the spins started along c. All the others leave it out.", "r²SCAN can give a metal moments that are too large, or that the real one lacks, and can choose the wrong order."], "caution": "Some of these results are doubtful; see the notes after them.", "values": {"magnetic_order": "antiferromagnetic", "kind_of_order_is_decided_in_this_method": true, "net_moment_μB_per_formula_unit": 0.0, "site_moments_μB": {"Hf2": [0.11, -0.11], "Ti": [1.21, -1.21]}, "with_spin_orbit": {"sizes_of_spin_moments_μB": {"Ti": 1.2}}, "without_it_on_the_same_k_points": {"sizes_of_spin_moments_μB": {"Ti": 1.2}}, "list_of_orders": [{"order": "the ground state's order (spins opposed in none of the Ti–Ti pairs at 5.33 Å, none at 6.26 Å and all at 6.30 Å)", "energy_meV_per_magnetic_atom": -9.3}, {"order": "parallel spins", "energy_meV_per_magnetic_atom": 0}, {"order": "spins opposed in half of the Ti–Ti pairs at 5.33 Å, all at 6.26 Å and all at 6.30 Å", "energy_meV_per_magnetic_atom": 26}, {"order": "spins opposed in half of the Ti–Ti pairs at 5.33 Å, none at 6.26 Å and all at 6.30 Å", "energy_meV_per_magnetic_atom": 34}, {"order": "spins opposed in all of the Ti–Ti pairs at 5.33 Å, none at 6.26 Å and none at 6.30 Å", "energy_meV_per_magnetic_atom": 42}]}, "structure": {"cell": {"a": 8.763, "b": 6.234, "c": 6.233}, "sites": [["Hf", "2a", 0, 0, 0], ["Hf", "4g", 0.25, 0.2521, 0.25], ["Ti", "2d", 0, 0.5, 0], ["In", "2b", 0.5, 0, 0], ["In", "2c", 0.5, 0.5, 0], ["In", "4g", 0.25, 0.7488, 0.25]], "relaxed_in": "r²SCAN", "starting_structure": "a calculated one from the Alexandria database"}, "ground_state": {"method": "r²SCAN", "program": "dft", "energy_above_hull_meV_per_atom": 83}, "notes_on_the_results": {"notes": ["By their coarse meshes of k-points, the list's energies can be several meV off.", "Spins are parallel out to 5.38 Å, and opposed in half of the Ti–Ti pairs at 6.23 Å and in all at 8.23 Å. The spins form alternating (010) layers, 6.2 Å apart.", "This is the lowest state found from ten collinear starts. The list's distances and energies, per Ti, are from rougher runs with fewer k-points, on the structure relaxed from parallel spins. With the two compared states relaxed and with the full k-points, this state lies 20 meV per Ti below parallel spins. The list leaves out further states, from +36 up.", "This order ends lower than in the list, after a relaxation that strains the crystal by up to 1.4%."]}}